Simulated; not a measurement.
{"formula": "Ca5CoO6", "space_group": "C2/m", "property": "refractive index and optical absorption", "method": {"name": "r²SCAN+U by independent particles, moved to HSE06's gap, without excitons, local fields, phonons or spin–orbit coupling", "program": "dft", "known_error": "We have no test on magnets, and in our tests on 54 other crystals with direct gaps over 1.2 eV, it missed the refractive index measured below the gap by 3% on average."}, "notes": ["In a magnet one shift for all transitions is crude, and those within an ion's own shell, which colour many such crystals, are missing.", "The onsets share the error of HSE06's gap. In our tests on 44 magnetic insulators of 3d metals, HSE06 missed the measured gap, mostly an edge of absorption, by 0.7 eV on average, and was usually too wide.", "Coordinates of k are in the reciprocal axes of the conventional cell.", "The remaining notes are on the crystal's structure and ground state.", "In our tests on oxides, the gap in r²SCAN with a U missed measured ones by 0.5 eV on average, and was about as often too wide as too narrow.", "r²SCAN+U can choose the wrong magnetic order, or give one to a crystal that really has none."], "caution": "The crystal's structure or ground state is in some doubt; see the notes after the results.", "values": {"refractive_index_at_long_wavelengths": 1.87, "electronic_permittivity": 3.5, "refractive_index_at_589_nm": 1.9, "birefringence_at_long_wavelengths": 0.002, "birefringence_at_589_nm": 0.003, "abbe_number": 39, "onset_of_direct_absorption_at_1_per_μm_eV": 4.64, "onset_above_band_gap_eV": 0.38, "onset_of_direct_absorption_at_10_per_μm_eV": 5.96, "direct_absorption_at_589_nm_per_μm": 0, "efficiency_of_an_ideal_solar_cell_0.5_μm_thick_by_direct_absorption_percent": 0.0}, "structure": {"cell": {"a": 5.76, "b": 10.001, "c": 5.757, "beta": 109.44}, "sites": [["Ca", "2a", 0, 0, 0], ["Ca", "4g", 0, 0.3361, 0], ["Ca", "4h", 0, 0.1675, 0.5], ["Co", "2d", 0, 0.5, 0.5], ["O", "4i", 0.2593, 0, 0.7417], ["O", "8j", 0.2434, 0.3385, 0.7457]], "relaxed_in": "r²SCAN+U (U = 2.3 eV on Co)", "starting_structure": "a calculated one from the Alexandria database"}, "ground_state": {"method": "r²SCAN+U", "program": "dft", "energy_above_hull_meV_per_atom": 39, "magnetic_order": "ferromagnetic", "kind_of_order_is_decided_in_this_method": false}, "notes_on_the_results": {"notes": ["Every transition is moved up by 1.06 eV, which makes the least direct gap 4.31 eV, as in HSE06. The band gap in HSE06 is 4.25 eV, and without phonons nothing is absorbed between the two.", "The transition across r²SCAN+U's least direct gap, at the zone-boundary point k = (0, 1, 0), is forbidden or nearly so: its Kane energy 2|p|²/m is under 0.01 eV. The first transition at that point whose mean Kane energy is 1 eV or more lies 1.93 eV higher.", "Direct absorption that is under 1 per μm, but can still matter in a thick piece, begins at the least direct gap of 4.31 eV.", "Some polarisation reaches 1 per μm at 4.46 eV, and at 4.67 eV all of them do, a spread of 0.21 eV. The first polarisation lies at 13° from c and the last at 17° from a, 41° apart. In between, the strongest absorption falls back to 0.86 per μm, at 4.49 eV.", "Up to 11 eV, the mean ε₂, smoothed by 0.1 eV, has a peak of 3.8 at 7.5 eV.", "The remaining notes are on the crystal's structure and ground state.", "The magnetic order is undecided, since the lowest states are too close to rank with confidence.", "The gap depends on the order: in r²SCAN+U and on the same k-points, another state, with opposed spins and no net moment, has a gap that is 0.14 eV wider."]}, "run_times": {"this_property": ["HSE06 single point with band energies (12 atoms, 36 k-points, bands at 7 k-points, spin-polarised): 38 s on 16 vCPUs (AMD EPYC).", "r²SCAN+U single point with independent-particle optics (12 atoms, 294 k-points, 147-point k-mesh for the optics, 118 bands, k·p interpolation between the k-points, spin-polarised): 52 s on 16 vCPUs (AMD EPYC).", "r²SCAN+U single point with independent-particle optics (12 atoms, 294 k-points, 1 k-point for the optics, 49 empty bands, spin-polarised): 45 s on 16 vCPUs (AMD EPYC).", "Together these used 36 vCPU-minutes."]}}